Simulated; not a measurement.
{"formula": "SrAg2Sn2", "space_group": "I4/mmm", "property": "electric field gradients and quadrupole couplings", "method": {"name": "r²SCAN", "program": "dft", "known_error": "In our tests on 74 crystals, 83 quadrupole couplings of various elements lay typically 10% from the measured ones, and within 25% four times in five, though small ones can be far off."}, "notes": ["The gradients are for atoms at rest. Vzz is the tensor's principal value of largest size. A coupling is the size of eQVzz/h, for the isotope's tabulated quadrupole moment Q (Stone, IAEA, INDC(NDS)-0833, 2021).", "Spin–orbit coupling is left out, which can move the gradients at and beside Sn. In our tests it moved some heavy elements' by next to nothing, and Bi's in Bi₂Se₃ by over half.", "The remaining notes are on the crystal's structure and ground state.", "A crystal with this formula and space group has been made, but this one began from another, predicted structure, and needn't have the same arrangement of atoms."], "caution": "Some of these results are doubtful; see the notes after them.", "structure": {"cell": {"a": 4.625, "c": 12.071}, "sites": [["Sr", "2a", 0, 0, 0], ["Ag", "4e", 0, 0, 0.3884], ["Sn", "4d", 0, 0.5, 0.25]], "relaxed_in": "r²SCAN", "starting_structure": "a calculated one from the Alexandria database"}, "values": {"sites": {"Sr": {"Vzz_1e21_V_per_m2": 3.06, "asymmetry": 0.0, "Vzz_axis": "along c", "isotope": "87Sr", "quadrupole_coupling_size_MHz": 22.6, "highest_NQR_line_MHz": 3.76}, "Ag": {"Vzz_1e21_V_per_m2": -3.61, "asymmetry": 0.0}, "Sn": {"Vzz_1e21_V_per_m2": -12.8, "asymmetry": 0.0}}}, "ground_state": {"method": "r²SCAN", "program": "dft", "energy_above_hull_meV_per_atom": 95, "magnetic_order": "none"}, "notes_on_the_results": {"notes": ["At Ag and Sn, a coarser mesh of k-points may change the gradient by up to a quarter, or by 0.04 × 10²¹ V/m² where it is small.", "The remaining notes are on the crystal's structure and ground state.", "The crystal lies 95 meV per atom above another structure of this formula, a measured one (COD 7209363) in space group I4/mmm too but with its atoms arranged differently."]}, "run_times": {"this_property": ["r²SCAN single point with electric field gradients, 2 runs (5 atoms): 10 s (1,600 k-points) and 36 s (3,087 k-points) on 4 vCPUs."]}}